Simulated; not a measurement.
{"material": "amorphous In₇₅Sn₂₅ oxide", "family": "amorphous oxide semiconductors", "design": {"base": "In", "second": "Sn", "second_percent": 25, "third": null, "third_percent": 0, "fourth": null, "fourth_percent": 0}, "nominal_atomic_percent": {"In": 28.57, "O": 61.9, "Sn": 9.52}, "method": "One cell of this glass, which learned potentials quenched from the melt and DFT then relaxed. One cell's values scatter about the glass's. Springs kept the hot anions from pairing. So fast a quench leaves more disorder than a real glass has, and the composition may really crystallise or unmix. VASP then calculated the cells in r²SCAN+rVV10 at one k-point, without spin. A cell counts as relaxed if no force is over 0.15 eV/Å. A learned potential proposes how the ions follow a strain or a field, and directions in which it slides are pinned. That can leave one cell's modulus a fifth too high. The moduli are Voigt's averages, an upper bound. Neighbours are counted within 1.32 times the cation's usual distance to its three nearest anions, and their means are over the cations. The mean bond length averages each kind of bond's median. The formation energy is from the elements' crystals and molecules, whose runs had their own cutoff and k-meshes, with no correction. The electrons' responses are plain r²SCAN's. The spectrum is of independent electrons on a finer mesh, with the empty bands raised by HSE06's shift. Tauc's line is fitted where α is 30,000 to 200,000 per cm, and no gap is given where it ends well below the cells' lowest transitions. The index is at 633 nm, from ε∞ in a finite field, with that spectrum's dispersion.", "check_against_measurements": {"summary": "Against measurements on dense films and bulk glasses of oxides and oxynitrides, this method's mean error, and its root-mean-square error in a change, were: density 1% low and 5% (45 cases); Young's modulus 18% low and 21% (29 cases); index 1% high and 3% (34 cases); dielectric constant κ 3% low and 37% (76 cases); Tauc gap 13% low and 23% (31 cases, and 1 with no value). Over amorphous materials of all sorts, they were 1% high and 2% for 50 bond lengths, and 1% high and 13% for 53 coordination numbers. No formation energy or thermal conductivity was compared.", "properties": {"density": {"bar": "met", "least_change_taken_as_resolved": "12%"}, "Young's modulus": {"bar": "missed, with an error in a change of 21% (23% among films), against a bar of 11% and 64% for predicting no change", "least_change_taken_as_resolved": "26%"}, "refractive index": {"bar": "missed, with an error in a change of 4.1% among films, against a bar of 3.5% and 19% for predicting no change", "least_change_taken_as_resolved": "7%"}, "dielectric constant κ": {"bar": "missed, with an error in a change of 37% (45% among films), against a bar of 15% and 90% for predicting no change", "least_change_taken_as_resolved": "57%"}, "mean bond length": {"bar": "missed, with an error in a change of 2.7% among films, against a bar of 2% and 22% for predicting no change", "least_change_taken_as_resolved": "4%"}, "mean coordination number": {"bar": "missed, with an error in a change of 13% (15% among films), against a bar of 10% and 69% for predicting no change", "least_change_taken_as_resolved": "17%"}}}, "atoms_in_the_cell": {"In": 28, "O": 60, "Sn": 9}, "density_g_per_cm3": 6.945, "youngs_modulus_gpa": 122.001, "mean_coordination": 5.703, "mean_bond_length_angstrom": 2.137, "formation_energy_ev_per_atom": -1.786, "bulk_modulus_gpa": 120.686, "shear_modulus_gpa": 45.813, "failures": [], "structure_from_the_learned_potential": {"cubic_cell_side_angstrom": 10.798, "positions_angstrom": {"In": [[5.534, 8.202, 2.602], [2.011, 10.544, 8.21], [10.03, 5.301, 10.13], [10.541, 7.564, 2.873], [7.511, 3.295, 5.708], [3.859, 9.002, 10.267], [0.564, 1.376, 0.314], [9.905, 7.924, 7.556], [9.806, 2.485, 8.219], [4.829, 4.78, 3.782], [6.258, 1.798, 3.45], [2.501, 9.781, 2.544], [2.139, 6.813, 8.442], [5.648, 0.479, 0.57], [10.06, 1.958, 4.013], [2.151, 3.273, 8.793], [2.492, 7.193, 4.935], [0.123, 4.778, 6.249], [7.71, 7.541, 4.873], [7.802, 3.03, 0.153], [7.552, 5.476, 2.307], [8.534, 10.328, 2.158], [2.462, 2.07, 5.077], [5.105, 5.6, 10.681], [2.461, 6.445, 1.627], [7.584, 0.087, 6.141], [5.275, 7.998, 7.626], [8.508, 0.162, 9.668]], "O": [[0.975, 1.473, 8.842], [2.162, 0.78, 1.563], [1.212, 8.339, 1.515], [4.436, 2.988, 5.004], [8.371, 6.511, 9.553], [3.439, 6.923, 10.647], [6.427, 7.0, 1.033], [9.147, 8.98, 9.279], [3.013, 0.13, 4.24], [0.634, 9.4, 7.107], [10.537, 2.414, 2.025], [7.371, 8.933, 3.269], [7.426, 1.346, 1.731], [9.43, 3.282, 6.404], [1.153, 6.637, 6.527], [1.206, 6.058, 3.351], [2.065, 3.538, 6.531], [3.3, 8.526, 8.247], [5.78, 10.131, 7.166], [6.357, 4.286, 0.851], [3.473, 7.787, 3.021], [1.055, 8.691, 4.223], [6.482, 1.813, 6.79], [9.349, 7.9, 1.038], [0.309, 7.169, 9.357], [2.005, 3.242, 3.293], [10.298, 4.05, 4.249], [9.237, 6.063, 6.88], [4.187, 0.286, 9.7], [7.373, 9.909, 0.444], [8.978, 6.48, 3.626], [10.062, 10.599, 3.502], [4.186, 8.352, 5.677], [8.253, 4.004, 8.993], [1.714, 9.682, 10.074], [10.065, 10.508, 0.54], [4.815, 1.871, 1.931], [5.949, 0.024, 4.506], [4.493, 9.656, 1.417], [6.794, 3.841, 3.709], [4.273, 2.885, 8.32], [3.416, 0.666, 6.908], [3.804, 5.627, 5.382], [0.786, 5.394, 0.828], [3.209, 5.115, 8.406], [2.048, 3.022, 0.08], [5.674, 6.043, 8.751], [0.564, 1.143, 5.472], [9.015, 9.131, 5.822], [3.846, 4.752, 1.857], [8.12, 1.533, 4.613], [8.945, 0.594, 7.684], [9.464, 1.992, 10.239], [9.124, 4.593, 1.216], [0.263, 4.281, 8.593], [6.683, 1.397, 9.74], [7.054, 7.389, 6.816], [6.249, 4.67, 6.565], [5.891, 8.638, 9.555], [6.148, 6.461, 3.681]], "Sn": [[0.018, 10.023, 5.303], [7.579, 8.041, 10.516], [5.259, 1.151, 8.21], [0.237, 4.328, 2.442], [3.052, 2.663, 1.718], [4.182, 4.233, 6.784], [0.031, 8.753, 10.674], [4.382, 10.296, 5.561], [7.473, 5.602, 7.944]]}}, "structure_relaxed_by_dft": {"cubic_cell_side_angstrom": 10.783, "positions_angstrom": {"In": [[5.526, 8.205, 2.615], [2.017, 10.527, 8.198], [10.024, 5.306, 10.111], [10.513, 7.566, 2.885], [7.522, 3.298, 5.691], [3.843, 8.996, 10.259], [0.565, 1.36, 0.305], [9.88, 7.912, 7.544], [9.81, 2.469, 8.201], [4.824, 4.777, 3.768], [6.24, 1.809, 3.447], [2.49, 9.764, 2.542], [2.137, 6.807, 8.434], [5.63, 0.484, 0.569], [10.057, 1.948, 4.005], [2.153, 3.271, 8.772], [2.487, 7.179, 4.93], [0.13, 4.773, 6.233], [7.699, 7.518, 4.874], [7.801, 3.029, 0.149], [7.534, 5.47, 2.297], [8.516, 10.331, 2.17], [2.468, 2.061, 5.078], [5.072, 5.578, 10.658], [2.451, 6.44, 1.625], [7.581, 0.082, 6.126], [5.269, 7.986, 7.621], [8.479, 0.156, 9.655]], "O": [[0.978, 1.47, 8.82], [2.145, 0.782, 1.581], [1.203, 8.325, 1.517], [4.445, 2.977, 4.983], [8.347, 6.491, 9.544], [3.418, 6.924, 10.624], [6.394, 6.987, 1.036], [9.12, 8.961, 9.265], [2.995, 0.117, 4.243], [0.639, 9.378, 7.105], [10.526, 2.409, 2.012], [7.372, 8.922, 3.276], [7.413, 1.359, 1.727], [9.439, 3.258, 6.385], [1.153, 6.625, 6.52], [1.193, 6.051, 3.348], [2.069, 3.54, 6.52], [3.29, 8.53, 8.23], [5.778, 10.117, 7.156], [6.352, 4.282, 0.833], [3.469, 7.774, 3.019], [1.057, 8.676, 4.23], [6.487, 1.817, 6.771], [9.326, 7.856, 1.031], [0.306, 7.163, 9.346], [2.005, 3.249, 3.305], [10.271, 4.043, 4.24], [9.224, 6.048, 6.86], [4.172, 0.289, 9.68], [7.347, 9.892, 0.462], [8.96, 6.464, 3.62], [10.071, 10.572, 3.494], [4.19, 8.327, 5.671], [8.239, 3.984, 8.966], [1.696, 9.681, 10.068], [10.039, 10.487, 0.555], [4.799, 1.875, 1.925], [5.929, 0.019, 4.482], [4.479, 9.652, 1.421], [6.798, 3.848, 3.698], [4.276, 2.884, 8.304], [3.418, 0.675, 6.893], [3.804, 5.622, 5.373], [0.797, 5.376, 0.813], [3.22, 5.115, 8.404], [2.058, 3.007, 0.066], [5.665, 6.038, 8.734], [0.569, 1.139, 5.478], [9.008, 9.112, 5.811], [3.839, 4.75, 1.841], [8.111, 1.518, 4.593], [8.939, 0.578, 7.67], [9.452, 1.979, 10.218], [9.113, 4.591, 1.208], [0.27, 4.281, 8.576], [6.668, 1.399, 9.723], [7.06, 7.393, 6.823], [6.244, 4.666, 6.548], [5.877, 8.63, 9.546], [6.139, 6.46, 3.687]], "Sn": [[0.023, 10.007, 5.306], [7.555, 8.023, 10.511], [5.258, 1.151, 8.19], [0.216, 4.329, 2.432], [3.031, 2.659, 1.724], [4.188, 4.237, 6.773], [0.019, 8.738, 10.665], [4.376, 10.272, 5.553], [7.465, 5.587, 7.932]]}}, "run_times": ["melt and quench on the learned potential PET-MAD-S 1.6 (with VASP's single points, to correct its pressure), 6 runs (97 to 100 atoms): 2,740 to 5,584 s each on 16 vCPUs (AMD EPYC).", "r²SCAN+rVV10 relaxation in VASP, 6 runs (97 to 100 atoms): 399 to 4,395 s each on 16 vCPUs (AMD EPYC, Intel Xeon).", "r²SCAN response to a field in VASP, 4 runs (97 to 100 atoms): 1,731 to 3,404 s each on 16 vCPUs (AMD EPYC).", "r²SCAN+rVV10 force constants in VASP, 4 runs (97 to 100 atoms): 808 to 1,463 s each on 16 vCPUs (AMD EPYC).", "r²SCAN+rVV10 elastic constants in VASP, 6 runs (97 to 100 atoms): 1,366 to 2,434 s each on 16 vCPUs (AMD EPYC, Intel Xeon).", "HSE06 levels in VASP, 4 runs (97 to 100 atoms): 196 to 709 s each on 16 vCPUs (AMD EPYC, Intel Xeon).", "r²SCAN optical spectrum in VASP, 4 runs (97 to 100 atoms): 1,379 to 2,149 s each on 16 vCPUs (AMD EPYC, Intel Xeon)."]}